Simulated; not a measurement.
{"formula": "Y3Te2", "space_group": "R-3m", "property": "a calculation that gave no result", "of": {"calculation": "magnetocrystalline anisotropy", "settings": {"functional": "r2SCAN", "self-consistent": false}}, "method": {"name": "magnetocrystalline anisotropy, for the crystal as relaxed in r²SCAN+rVV10", "program": "dft"}, "caution": "The crystal's structure or ground state is in some doubt; see the notes after the results.", "structure": {"cell": {"a": 4.103, "c": 31.622}, "sites": [["Y", "3a", 0, 0, 0], ["Y", "6c", 0, 0, 0.2097], ["Te", "6c", 0, 0, 0.3938]], "relaxed_in": "r²SCAN+rVV10", "starting_structure": "a calculated one from the Alexandria database"}, "ground_state": {"method": "r²SCAN+rVV10", "program": "dft", "energy_above_hull_meV_per_atom": 74, "magnetic_order": "antiferromagnetic", "kind_of_order_is_decided_in_this_method": false}, "notes_on_the_results": {"notes": ["The anisotropy is not settled, since the spins' response to spin–orbit coupling could not be solved.", "The remaining notes are on the crystal's structure and ground state.", "The crystal lies 74 meV per atom above another structure of this formula, one from Alexandria in space group Pnma.", "The magnetic order is undecided, since the lowest states are too close to rank with confidence. DFT often gives a metal weak moments that the real one lacks, so this one's may not be real."]}, "run_times": {"this_calculation": ["r²SCAN single point with force-theorem magnetic anisotropy, stopped by an error (10 atoms, 169 k-points, spin-polarised): 31 s on 16 vCPUs (Intel Xeon)."]}}